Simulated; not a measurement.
{"step": "SiCl3N(CH3)2* → N(CH3)2* + SiCl3*", "face": "δ-Ni₂Si(100)", "about": "Part of a network of reactions for the thermal atomic layer deposition of Ni2Si on itself. The slab was cut from the crystal at rev-vdW-DF2's lattice (a = 5.016, b = 3.715, c = 7.040 Å), and is 6.9 Å thick, with its lowest 44% of atoms held and Ni outermost. In rev-vdW-DF2 it had the lowest surface energy, by only 1 to 3%, of 57 endings of 9 low-index faces that aren't polar, each in its smallest cell, at chemical potentials midway between those of the film's equilibria with its two neighbouring solids. In rev-vdW-DF2's tests of this slab with Cl, CO and an adatom, a finer k-mesh than the energies' moved an energy of adsorption by up to 0.007 eV (0.5%), a wider cell (where the site was the same) by 0.009 eV (0.7%), and more held layers by 0.07 eV (5.0%), where the percentages are of those energies' mean size. The film is taken to be this form of the crystal, though it may grow in another, or be amorphous.", "method": "Plane-wave PAW DFT in our DFT code. rev-vdW-DF2 made the structures and vibrations, from starts that learned potentials proposed, and r²SCAN+rVV10, optB88-vdW and RPBE are single points on those structures. optB88-vdW is close kin to rev-vdW-DF2, so their agreement shows little, and RPBE has no dispersion, so it binds large fragments too weakly. A star marks what is adsorbed. Each fragment is alone in its cell on a clean face, where a film that grows is crowded and rough. Energies are electronic, with no zero-point energy unless they say so. The slab is Ni48Si24, with its lowest 32 atoms held, in a cell of 1.05 nm² by 25 Å, with a dipole correction. Its k-mesh is 2×2 shifted for structures and 3×3 for energies, which are extrapolated from a Gaussian smearing of 0.2 eV. Each energy had a search for lower electronic states. rev-vdW-DF2's also tested for a magnet, and the other methods have spin only where it found one. Wavenumbers are with the slab held still, so by the reduced mass the stretch of a bond to one of its atoms is too low, by up to about half where that atom is much the lighter. Reactants and products are each at their lowest found, and apart, from runs that aren't among those timed here. For a metal complex that any cycle doses, a whole silane, H2, O2, O3 and N2O, that is only among the forms in which it lands from the gas. Free molecules and solids were relaxed in rev-vdW-DF2 too, in cells and meshes of their own, and each method has one cutoff for them and the slab. Atoms count as bonded within 1.22 times the sum of their covalent radii plus 0.1 Å, and hollows of different stacking aren't told apart.", "search": "The learned potential PET-MAD began 18 scans and 40 guesses with the bonds half made, and refined the lowest, which it also tried at 24 other places. Another learned potential climbed from 32 copies of the lowest tops. DFT tried 2 of the lowest paths, and a lower one may exist. Moves between sites and conformers are taken to be faster than the step. One calculator jumped between all these structures, which is the likely cause of any warning on its trajectory's energy.", "known_errors": ["Against 15 barriers of small molecules on Ru, Rh, Ir and NiAl, derived from measurements (three are those of functionals that match molecular beams, one of them RPBE), the mean absolute error was 0.41 eV (46% of the mean size) in rev-vdW-DF2, 0.50 (55%) in r²SCAN+rVV10, 0.35 (39%) in optB88-vdW and 0.16 (18%) in RPBE. On average rev-vdW-DF2 put the 7 from the gas 0.56 eV (77%) too low, the 5 splittings on the surface 0.29 eV (31%) too low and the 3 recombinations 0.28 eV (22%) too high. In rev-vdW-DF2, 29 differences between them of over 0.2 eV (0.87 on average) were 58% off, and 86% had the right sign. So rev-vdW-DF2 missed our pass mark (0.2 eV and 25%, with differences under 50% off and 85% right in sign). RPBE met it. Trends between faces are barely tested. No measured case had a halogen, a precursor or a large ligand, or was on Mo or a silicide.", "A random 162 steps were searched again on PET-MAD alone, about three times as hard and from another seed. In rev-vdW-DF2 its top was over 0.1 eV lower (about 14% of a typical barrier) in 24, and that much higher in 11. Only 10 of the lower ones were converged saddles that lead to the products, and those were at most 0.5 eV lower.", "As a test of the program alone, VASP made r²SCAN+rVV10 single points on the same structures for 1099 steps of smaller fragments without spin. Its barriers differed from our DFT code's by a mean 0.004 eV (0.6% of their mean size), and by at most 0.03."], "outcome": "The top is a saddle that was converged on DFT's forces, with a negative curvature along its mode. DFT relaxations from its two sides gave the structures before and after it. Those could stop at 0.05 eV/Å, so either may be a shelf and no true minimum. It's the highest point of a path of several stages, not all of which DFT followed.", "top_above_the_reactants_eV": {"r²SCAN+rVV10": 0.98, "optB88-vdW": 0.93, "RPBE": 1.07}, "top_above_the_free_molecule_eV": {"r²SCAN+rVV10": -0.72, "optB88-vdW": -0.58, "RPBE": 1.11, "signs": "differ, but only by RPBE's"}, "reaction_energy_eV": {"rev-vdW-DF2": -0.48, "r²SCAN+rVV10": -0.44, "optB88-vdW": -0.43, "RPBE": -0.45, "range": "0.05 eV, 11% of their mean size (0.05 eV without RPBE)", "signs": "agree"}, "rates": {"about": "By transition-state theory, at kT/h over the highest in free energy of the top and the two sides, with no tunnelling, diffusion or count of equivalent paths. Where two fragments meet, a constant is per site, and is to be multiplied by both coverages. The adsorbate's atoms vibrate harmonically on a rigid slab, with imaginary modes and those under 50 cm⁻¹ raised to that, which understates the entropy of what is loosely bound.", "°C": [200, 300, 400], "forward": {"rev-vdW-DF2_zero_point_change_to_the_top_eV": -0.09, "rev-vdW-DF2_prefactor_over_the_top_at_300_°C_per_s": "2.6e+12", "log10_rate_constant_per_s": {"rev-vdW-DF2": [4.1, 5.6, 6.6], "r²SCAN+rVV10": [2.9, 4.6, 5.8], "optB88-vdW": [3.5, 5.1, 6.2], "RPBE": [1.9, 3.8, 5.1], "range": [2.2, 1.8, 1.5], "range_without_RPBE": [1.2, 1.0, 0.8]}}, "backward": {"rev-vdW-DF2_zero_point_change_to_the_top_eV": -0.06, "rev-vdW-DF2_prefactor_over_the_top_at_300_°C_per_s": "1.5e+12", "log10_rate_constant_per_s": {"rev-vdW-DF2": [-1.6, 0.8, 2.5], "r²SCAN+rVV10": [-2.3, 0.2, 2.0], "optB88-vdW": [-1.7, 0.7, 2.4], "RPBE": [-3.4, -0.7, 1.2], "range": [1.8, 1.5, 1.3], "range_without_RPBE": [0.7, 0.6, 0.5]}}, "from_the_gas": {"about": "Of an ideal gas that is trapped at every collision, and then either leaves or takes this step, on 15 sites a nm².", "collisions_per_site_and_s_at_10_Pa": [6000.0, 5500.0, 5100.0], "log10_chance_per_collision": {"rev-vdW-DF2": [-0.4, -1.2, -1.8], "r²SCAN+rVV10": [0.0, -0.2, -0.8], "optB88-vdW": [-0.4, -1.1, -1.8], "RPBE": [-18.1, -16.0, -14.4], "range": [18.1, 15.8, 13.6], "range_without_RPBE": [0.4, 1.0, 1.0]}}}, "in_rev-vdW-DF2": {"apart": {"SiCl3N(CH3)2*": "N to 1 Ni; Cl to 1 Ni", "N(CH3)2*": "N to 1 Ni and 1 Si", "SiCl3*": "Si to 2 Ni; Cl to 1 Ni"}, "along_the_path": {"before": {"eV_against_the_top_on_the_structures_mesh": -0.52, "parting_N5–Si10_Å": 1.85, "bonded": "N to 1 Ni; Si to 1 Ni; Cl to 1 Ni"}, "top": {"eV_against_the_top_on_the_structures_mesh": 0.0, "parting_N5–Si10_Å": 2.39, "bonded": "H to 1 Ni; N to 1 Ni; Si to 1 Ni; Cl to 1 Ni"}, "after": {"eV_against_the_top_on_the_structures_mesh": -0.55, "parting_N5–Si10_Å": 3.09, "bonded": "N to 1 Ni and 1 Si; Si to 1 Ni; Cl to 1 Ni"}}, "at_the_top": {"bonds_to_the_slab_Å": {"H3–Ni(s)": [1.82], "N5–Ni(s)": [2.05], "Si10–Ni(s)": [2.19], "Cl12–Ni(s)": [2.26]}, "own_bonds_Å": {"C1–H3": 1.16, "C1–N5": 1.45, "N5–C6": 1.47, "Si10–Cl11": 2.09, "Si10–Cl12": 2.27, "Si10–Cl13": 2.08}, "bader_charge_e": -0.41, "bader_charges_e": {"C1": 0.34, "N5": -1.09, "C6": 0.31, "Si10": 2.04, "Cl11": -0.72, "Cl12": -0.63, "Cl13": -0.72}, "work_function_eV": {"clean": 4.95, "with_it": 5.07}, "d_band_centre_of_the_bonded_atoms_when_clean_eV": -1.33, "largest_move_of_a_slab_atom_Å": 0.2, "wavenumbers_cm-1": "252i 21 50 64 92 115 141 156 189 216 226 243 258 266 274 306 353 436 468 493 515 885 990 1032 1078 1125 1188 1318 1382 1399 1406 1429 1445 2353 2836 2920 2934 2999 3068", "structure_Å": "C1 0.00 0.00 2.14; H2 0.16 -0.02 3.24; H3 0.96 -0.50 1.75; H4 -0.87 -0.62 1.89; N5 -0.12 1.35 1.65; C6 0.97 2.18 2.18; H7 1.96 1.76 1.88; H8 0.93 2.22 3.28; H9 0.92 3.20 1.78; Si10 -2.23 2.36 2.15; Cl11 -1.34 3.97 3.14; Cl12 -4.28 3.33 2.15; Cl13 -2.68 0.93 3.60; Ni(s) 1.25 -0.97 0.01; Ni(s) -1.50 1.71 0.18; Ni(s) -4.22 4.18 0.06"}}, "notes": ["SiCl3N(CH3)2* is taken as it lands from the gas, with no full bond from its Si to the slab. A form with one may be much lower, and may be the one in which it lands on another face."], "run_times": ["a search for a fragment's poses with the learned potential PET-MAD (85 atoms): 1,113 s on 16 vCPUs (Intel Xeon).", "a search for a step's saddles with the learned potential PET-MAD (85 atoms): 1,895 s on 16 vCPUs (AMD EPYC).", "rev-vdW-DF2 search for a saddle and its ends in our DFT code, with the learned potential PET-MAD choosing the steps, 2 runs (85 atoms): 495 to 618 s each on 16 vCPUs (AMD EPYC).", "rev-vdW-DF2 relaxation of a slab in our DFT code (72 atoms): 23 s on 16 vCPUs (AMD EPYC).", "rev-vdW-DF2 single point on a slab in our DFT code, with a search for lower electronic states, 3 runs (72 to 85 atoms): 17 to 480 s each on 16 vCPUs (AMD EPYC, Intel Xeon).", "r²SCAN+rVV10 single point on a slab in our DFT code, with a search for lower electronic states, 2 runs (72 to 85 atoms): 100 to 188 s each on 16 vCPUs (AMD EPYC).", "optB88-vdW single point on a slab in our DFT code, with a search for lower electronic states, 2 runs (72 to 85 atoms): 37 to 60 s each on 16 vCPUs (AMD EPYC).", "RPBE single point on a slab in our DFT code, with a search for lower electronic states, 2 runs (72 to 85 atoms): 30 to 48 s each on 16 vCPUs (AMD EPYC).", "searches for saddles and their ends with a learned potential, and not DFT (85 atoms): 20 s on one shared H100.", "rev-vdW-DF2 force constants of an adsorbate by finite differences in our DFT code, 3 runs (85 atoms): 375 to 746 s each on 16 vCPUs (AMD EPYC, Intel Xeon)."]}